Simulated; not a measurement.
{"property": "energy of a planar fault", "host": "InN", "host_structure": "wurtzite", "fault": "I1 stacking fault on (0 0 0 1)", "condition": "+3% of normal strain", "series": ["The I1 stacking fault on (0 0 0 1) in wurtzite InN, by normal strain"], "definition": "The energy is the excess over the perfect crystal, for each unit of the fault's area. The strain lies along the normal, with the plane's lattice held. Every functional's energy is at r²SCAN's constant normal stress, and counts the work done against that, which is most of the strain's effect, so their agreement on it says little.", "method": "r²SCAN, with plane waves and PAW, in a periodic cell of 34 atoms with no vacuum, and one fault in its 50 Å. The stacking defines the structure, so none was searched for. The atoms and the cell relaxed along the normal, keeping the threefold symmetry. The plane waves faded out smoothly about a cutoff of 510 eV, with Gaussian smearing of 0.01 eV, and energies are taken to zero width. It was relaxed on 8×8×1 (generalised) k-points, and its energy is on 13×13×1 (generalised). The DFT code's search for lower electronic states ran on each final structure, and included magnetic ones. HSE06, PBEsol and LDA repeated it as single points on r²SCAN's structures, at 480, 480 and 480 eV. The structures were scaled by 0.998 for PBEsol and 0.988 for LDA, which brings the pure host to that functional's own volume. HSE06 took the coarser mesh, and its energies add r²SCAN's change from that to the finer one. TASK gave band edges alone. There is no spin–orbit coupling, and no vibration or temperature. Neighbours are listed out to 2.64 Å, or to 1.22 times the nearest one's distance if that is more.", "known_errors": "Against measured intrinsic, I2 and single Shockley faults in 20 semiconductors, the median error was 10% (6 mJ/m²) in r²SCAN, 11% in HSE06, 18% in PBEsol and 29% in LDA. r²SCAN missed by a factor of 1.7 to 4.6 in ZnO, where it was low, and in GaN, InN, BeO, ZnS and ZnSe, where it was high. Other stackings' energies weren't checked. Cells half as long again moved 14 faults' energies by 1.2 mJ/m² (0.5%) on average, and at most by 9 (2.5%). The effect of strain or of carriers hasn't been checked against measurements.", "fault_energy_mJ_per_m2": {"r2SCAN": 30.7, "HSE06": 37.2, "PBEsol": 24.1, "LDA": 24.8}, "agreement": "The methods agree on the sign. They span 13.1, or 45% of their mean size.", "band_edges": {"about": "These are one-electron levels of the repeated cell, with no exciton. Each shift is from the perfect crystal's edge, aligned by the atoms' potentials midway between faults, and a narrowing over the gap means that the bands overlap. r²SCAN looked for the edges at the crystal's valleys and along lines of the plane's zone, and the other functionals took its best k-points, which are in the cell's first two reciprocal vectors. A share is a level's within 5 Å of a fault's middle, where 24% of the atoms lie. A level that the fault binds weakly or repels depends on the faults' spacing, and on the field that their steps of potential leave between them. A shift away from the gap comes from the repetition, and a lone fault has none. Against 12 measured falls of an exciton's energy at stacking faults, HSE06's narrowing had a median error of 23% (0.03 eV). It was within 15% for six of seven faults in 4H-SiC and 78% too large for the (4,1) fault, and 31 to 52% too small in GaN, ZnO and GaAs. Other boundaries' levels weren't checked. Cells half as long again moved five narrowings by 0.02 eV (14%) on average, and more than doubled 3C-SiC's, which is polar.", "HSE06": {"perfect_gap_eV": 0.48, "narrowing_eV": 0.021, "last_filled_level": {"shift_eV": 0.01, "share_near_a_fault": 0.28, "k_in_the_plane": [0.0, 0.0]}, "first_empty_level": {"shift_eV": -0.011, "share_near_a_fault": 0.25, "k_in_the_plane": [0.0, 0.0]}}, "TASK": {"perfect_gap_eV": 0.407, "narrowing_eV": 0.023, "last_filled_level": {"shift_eV": 0.011, "share_near_a_fault": 0.27, "k_in_the_plane": [0.0, 0.0]}, "first_empty_level": {"shift_eV": -0.012, "share_near_a_fault": 0.25, "k_in_the_plane": [0.0, 0.0]}}, "agreement_on_the_narrowing": "The methods agree on the sign. They span 0.002, or 9% of their mean size."}, "rise_in_an_electron's_potential_energy_across_the_fault_towards_the_cation_face_eV": {"r2SCAN": -0.07, "HSE06": -0.082, "PBEsol": -0.061, "LDA": -0.062}, "at_the_fault_r2SCAN": {"energy_for_each_cell_of_the_plane_meV": 20.9, "area_of_that_cell_ang2": 10.9, "on_the_coarser_mesh_mJ_per_m2": 31.0, "expansion_along_the_normal_ang": 0.013, "layers_by_cubic_or_hexagonal_stacking": "hhhhhhhhchhhhhhhh", "nearest_inequivalent_atoms": [{"element": "N", "height_ang": -4.8, "stacking": "hexagonal", "neighbours_ang": "3 In at 2.179, 1 In at 2.202", "bader_charge_e": -1.54}, {"element": "In", "height_ang": -4.05, "stacking": "hexagonal", "neighbours_ang": "3 N at 2.179, 1 N at 2.202", "bader_charge_e": 1.54}, {"element": "N", "height_ang": -1.85, "stacking": "hexagonal", "neighbours_ang": "3 In at 2.180, 1 In at 2.202", "bader_charge_e": -1.53}, {"element": "In", "height_ang": -1.11, "stacking": "cubic", "neighbours_ang": "3 N at 2.180, 1 N at 2.207", "bader_charge_e": 1.53}, {"element": "N", "height_ang": 1.1, "stacking": "cubic", "neighbours_ang": "3 In at 2.181, 1 In at 2.207", "bader_charge_e": -1.53}, {"element": "In", "height_ang": 1.85, "stacking": "hexagonal", "neighbours_ang": "3 N at 2.181, 1 N at 2.202", "bader_charge_e": 1.53}, {"element": "N", "height_ang": 4.05, "stacking": "hexagonal", "neighbours_ang": "3 In at 2.179, 1 In at 2.202", "bader_charge_e": -1.54}, {"element": "In", "height_ang": 4.8, "stacking": "hexagonal", "neighbours_ang": "3 N at 2.179, 1 N at 2.202", "bader_charge_e": 1.54}]}, "perfect_crystal_r2SCAN": {"space_group": "P6_3mc (186)", "unstrained_cell_to_which_the_indices_refer": {"a_ang": 3.548, "b_ang": 3.548, "c_ang": 5.722, "alpha": 90.0, "beta": 90.0, "gamma": 120.0}, "bulk_modulus_at_fixed_shape_and_sites_GPa": 140, "unstrained_gap_eV": 0.08, "stress_xx_yy_zz_GPa_tension_positive": [2.4, 2.4, 6.7], "atoms": [{"element": "N", "neighbours_ang": "3 In at 2.179, 1 In at 2.202", "bader_charge_e": -1.54}, {"element": "In", "neighbours_ang": "3 N at 2.179, 1 N at 2.202", "bader_charge_e": 1.54}]}, "structure_r2SCAN": {"space_group": "R3m (160)", "cell_ang": [[3.548, 0.0, 0.0], [1.774, 3.072, 0.0], [-1.774, 1.024, 50.11]], "atoms_ang": ["In 0.000 0.000 -0.006", "N 1.774 3.072 2.196", "In 3.548 2.048 2.940", "N 3.548 2.048 5.143", "In 1.774 3.072 5.887", "N 1.774 3.072 8.090", "In 3.548 2.048 8.834", "N 3.548 2.048 11.036", "In 1.774 3.072 11.781", "N 1.774 3.072 13.983", "In 3.548 2.048 14.728", "N 3.548 2.048 16.930", "In 1.774 3.072 17.675", "N 1.774 3.072 19.877", "In 3.548 2.048 20.622", "N 3.548 2.048 22.824", "In 1.774 3.072 23.571", "N 1.774 3.072 25.778", "In 1.774 1.024 26.528", "N 1.774 1.024 28.730", "In 1.774 3.072 29.475", "N 1.774 3.072 31.677", "In 1.774 1.024 32.422", "N 1.774 1.024 34.624", "In 1.774 3.072 35.369", "N 1.774 3.072 37.571", "In 1.774 1.024 38.316", "N 1.774 1.024 40.518", "In 1.774 3.072 41.263", "N 1.774 3.072 43.465", "In 1.774 1.024 44.210", "N 1.774 1.024 46.412", "In 1.774 3.072 47.156", "N 1.774 3.072 49.359"]}, "run_times": ["r²SCAN relaxation of the perfect crystal, in the DFT code (4 atoms): 14 s on 8 vCPUs (AMD EPYC).", "r²SCAN relaxation of a fault, with single points of it and of the perfect crystal, in the DFT code (34 atoms): 406 s on 16 vCPUs (Intel Xeon 6975P-C).", "HSE06 single points on r²SCAN's structures, in the DFT code (34 atoms): 1,728 s on 16 vCPUs (Intel Xeon).", "PBEsol search for the perfect crystal's volume, in the DFT code (4 atoms): 5 s on 8 vCPUs (AMD EPYC).", "PBEsol single points on r²SCAN's structures, in the DFT code (34 atoms): 191 s on 16 vCPUs (Intel Xeon 6975P-C).", "LDA search for the perfect crystal's volume, in the DFT code (4 atoms): 6 s on 8 vCPUs (AMD EPYC).", "LDA single points on r²SCAN's structures, in the DFT code (34 atoms): 260 s on 16 vCPUs (Intel Xeon).", "TASK single points on r²SCAN's structures, in the DFT code (34 atoms): 330 s on 16 vCPUs (Intel Xeon)."]}